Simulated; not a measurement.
{"material": "amorphous Al₇₄Si₂₆ oxynitride with 43% N", "nominal_atomic_percent": {"Al": 31.6, "N": 24.64, "O": 32.66, "Si": 11.1}, "how_its_cells_were_made": "The learned potential PET-MAD-S 1.6 cooled 6 melts of about 100 atoms (starting temperature 3500 to 4300 K) at 77 to 94 K/ps, with its pressure corrected to DFT's, to 45% of their starting temperature, and then to 300 K in a few ps. VASP, in r²SCAN+rVV10 without spin, then relaxed each glass's atoms and volume at 0 K. Springs kept the hot anions from pairing. So fast a quench leaves more disorder than a real glass has, and the composition may really crystallise or unmix.", "cell": "Number 3 of 6. One cell's values scatter about the glass's.", "atoms_in_the_cell": {"Al": 30, "N": 24, "O": 31, "Si": 11}, "structure": {"method": "A learned potential's quench, last relaxed in r²SCAN+rVV10 by our DFT code.", "cubic_cell_side_angstrom": 10.257, "positions_angstrom": {"Al": [[0.86, 10.16, 6.01], [6.73, 4.4, 9.39], [3.32, 1.59, 6.41], [8.22, 1.87, 0.04], [7.11, 6.57, 4.64], [9.35, 7.54, 2.06], [6.44, 3.5, 2.01], [2.53, 1.94, 1.6], [7.03, 6.63, 1.58], [3.92, 6.11, 5.32], [4.0, 2.65, 9.43], [6.98, 8.96, 4.01], [8.29, 7.03, 8.95], [6.12, 1.6, 8.08], [4.21, 3.57, 4.06], [3.91, 6.62, 8.07], [4.27, 5.25, 1.0], [1.52, 2.4, 4.48], [8.99, 4.71, 0.54], [1.94, 8.84, 1.46], [9.82, 4.81, 5.08], [4.43, 8.03, 0.51], [4.42, 0.62, 3.61], [6.16, 8.57, 7.01], [1.1, 7.52, 4.31], [9.75, 0.42, 8.46], [10.21, 2.57, 6.73], [2.86, 8.42, 6.32], [0.81, 3.08, 9.78], [7.88, 0.79, 5.98]], "N": [[0.85, 4.94, 9.48], [0.57, 5.8, 3.93], [6.9, 8.16, 8.62], [5.48, 4.06, 5.36], [1.72, 3.12, 2.8], [7.6, 0.37, 4.23], [9.57, 0.67, 6.64], [7.75, 7.44, 3.11], [4.22, 1.13, 1.9], [6.94, 1.67, 1.49], [2.94, 7.63, 4.61], [0.43, 8.62, 2.82], [3.67, 1.87, 4.63], [4.5, 2.55, 7.57], [8.02, 5.11, 5.11], [8.44, 5.18, 9.08], [8.36, 0.18, 9.66], [1.2, 7.66, 0.24], [7.26, 4.82, 1.11], [2.42, 2.47, 10.16], [3.03, 4.84, 4.37], [4.58, 7.69, 6.76], [8.22, 7.74, 0.52], [5.2, 9.3, 3.81]], "O": [[0.97, 0.62, 4.31], [10.09, 3.05, 4.92], [9.79, 6.98, 7.99], [2.39, 5.47, 1.58], [5.94, 4.94, 7.91], [7.19, 2.67, 9.06], [1.55, 0.34, 1.76], [0.91, 9.71, 8.67], [5.16, 1.21, 9.62], [10.01, 5.89, 1.43], [10.19, 2.2, 8.52], [0.9, 8.45, 5.79], [4.85, 4.05, 2.44], [6.48, 0.21, 7.02], [9.5, 3.01, 0.56], [3.14, 9.12, 10.05], [7.34, 2.96, 3.57], [10.18, 4.48, 6.91], [4.97, 3.99, 10.14], [2.68, 10.18, 6.51], [1.69, 2.27, 6.33], [5.94, 9.4, 0.64], [3.94, 6.5, 9.81], [7.53, 2.53, 6.24], [5.31, 6.73, 1.43], [3.48, 8.19, 2.11], [9.36, 1.01, 2.43], [7.17, 8.1, 5.6], [3.63, 5.19, 6.99], [5.27, 6.65, 4.14], [2.34, 7.59, 7.92]], "Si": [[4.92, 4.13, 6.96], [1.83, 4.79, 3.23], [1.83, 8.51, 9.17], [5.49, 0.77, 0.92], [0.37, 0.09, 2.89], [7.13, 3.7, 5.18], [9.95, 5.39, 8.25], [1.17, 6.01, 0.51], [7.42, 9.06, 9.97], [4.26, 7.95, 3.61], [7.87, 1.42, 3.01]]}}, "density": {"method": "The volume that VASP's r²SCAN+rVV10 gave after the learned potential's quench.", "known_error": "It was 4% from the measured density (root mean square) in 45 oxide glasses and dense films.", "g_per_cm3": 3.0}, "thermal_conductivity": {"method": "Calculated by the harmonic theory of Allen and Feldman, in r²SCAN+rVV10 without spin, by our plane-wave PAW DFT code. That relaxed the cell's atoms again at its volume, to 0.003 eV/Å, and found its force constants by perturbation theory, at 500 eV and Γ. They were interpolated to 4×4×4 wavevectors, with the long-ranged forces of the Born charges. A mode's diffusivity sums its couplings to the others by the heat flux, and we gave that sum's delta function a Gaussian's standard deviation of 1.7 meV, which is four spacings of the lower half of the modes. The modes have Bose–Einstein statistics, and the structure is frozen at every temperature. Anharmonicity, the long free paths of sound waves, any electrons' heat and a film's interfaces are left out.", "known_error": "It usually reads low, and it failed its check on films. For about 55 bulk oxide glasses at room temperature, it gave a median 0.8 of the measured value, and 0.65 to 1.1 for eight in ten. About a quarter of those were measured as diffusivities, which we multiplied by our own heat capacities. For 19 oxide and nitride films the median was 0.8 too, but that range was 0.5 to 1.6, and it predicted the changes between one laboratory's films no better than assuming none. In–Zn and In–Ga–Zn oxides read 0.45 to 0.75, and no oxide of Hf or Zr could be checked. Other temperatures are nearly unchecked, and the cold values can be much lower still, as Si₃N₄'s was at 100 K.", "cautions": ["Some of these results are doubtful; see the notes after them."], "at_300_k_w_per_m_k": 1.36, "along_x_y_and_z_at_300_k_w_per_m_k": [1.23, 1.45, 1.39], "by_temperature_w_per_m_k": {"100 K": 0.514, "150 K": 0.821, "200 K": 1.06, "250 K": 1.23, "300 K": 1.36, "400 K": 1.53, "500 K": 1.62, "600 K": 1.69}, "notes_on_the_results": {"cautions": ["In this cell, halving or doubling the Gaussian changes the value at 100 K by 12%."]}}, "dielectric_response": {"method": "Perturbation theory in r²SCAN+rVV10 by our DFT code, on a shifted 2×2×2 mesh, with the ions' part from the harmonic modes at Γ. One soft mode can dominate that part in a cell.", "known_error": "These weren't themselves checked against measurements. In 356 oxide cells both constants were a median 2% above those of a method in VASP, whose static constant erred by about 25% against measured oxides. That one was 1.6 to 1.8 times too high for five of nine films with much La or Zr, and only 0.4 to 0.6 of the four highest measured constants, those of Nb₂O₅, SrTa₂O₆, LaLuO₃ and a bismuth borate.", "electronic_dielectric_constant": 3.32, "static_dielectric_constant": 8.11, "mean_born_charges_e": {"Al": 2.69, "N": -2.24, "O": -1.97, "Si": 3.12}}, "run_times": ["r²SCAN+rVV10 relaxation, perturbation theory with a field and Allen–Feldman sums in our DFT code (96 atoms): 295 s on 16 vCPUs (AMD EPYC)."]}